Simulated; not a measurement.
{"material": "amorphous SiO₂/largely crystalline HfO₂ with an oxide layer of 75% Ti and 25% Sr", "family": "dipole layers between amorphous silica and largely crystalline hafnia", "design": {"dopant": "Ti", "codopant": "Sr", "share": 25}, "added_cations_1e14_per_cm2": {"Sr": 1.81, "Ti": 5.44}, "method": "Learned potentials made this structure. NEP89 quenched the two films, and PET-MAD relaxed them, and then, with every mass set to 25 u, melted the middle of the stack at 5000 K, held it at 3200 K for 4.5 ps, cooled it to 1400 K in 9 ps and then to 100 K, and relaxed it. r²SCAN at 500 eV (PAW, Γ point, dipole correction) then relaxed it for up to 12 steps, towards 0.12 eV/Å. Atoms tagged 0 stayed where the potentials put them, and those tagged 2 moved as one body. The undoped stacks' and crystalline oxides' values were calculated beforehand in the DFT code, with the same PAW files. A threshold shift is the vacuum step of a blank, which is the same stack with a layer of HfO₂, less this stack's.", "check_against_measurements": "This method missed its check: for six elements, differences between mean shifts were 0.32 V off, where 0.25 was allowed and predicting no change gives 0.44. That supports a large change's direction, and not its size. The other quantities are unchecked. Measured with Sr alone, in other stacks: the most negative of five caps of unknown dose (Kirsch et al., Applied Physics Letters, 2008), whose shifts were 0.25 to 0.6 V in size (Sivasubramani et al., VLSI Symposium 2007). Measured with Ti alone, in other stacks: about +0.25 V for 1 nm of its oxide (Maeng et al., Applied Physics Letters 96, 082905, 2010).", "limits": "There is no silicon channel, gate metal or fixed charge, and the layer was put at the interface by hand. The potentials have no explicit long-range electrostatics. PET-MAD's energies favour large dipoles more than r²SCAN's do, so it probably exaggerates differences between layers. The slab's free faces can set its gap. The melt's height is fixed by an assumed volume for each oxide, which the added thickness mostly repeats.", "note": "This is one small glass. Its step scatters from glass to glass by 0.6 to 1.2 V, depending on the layer, so only the mean of many is a prediction. A state's shares are as the DFT code divides it among the atoms, and another division would give other shares.", "zero_of_the_shifts": "The blank only adds HfO₂ to HfO₂, which should shift nothing, yet its vacuum step lies 0.26 ± 0.05 V from that of the stack with no layer, for an unknown cause. So the zero of these shifts is unsure by about that much, and those from the blank were mostly more negative than the measured ones.", "threshold_shift_of_all_cells_V": {"mean": -0.443, "standard_error": 0.079, "cells": 128, "mean_from_the_stack_with_no_layer": -0.178}, "r2SCAN": {"vacuum_step_hafnia_less_silica_eV": -2.09, "slab_gap_eV": 2.588, "highest_filled_state_shares": {"O": 0.93, "Si": 0.04, "Hf": 0.0, "Ti": 0.0, "Sr": 0.03}, "lowest_empty_state_shares": {"O": 0.23, "Si": 0.0, "Hf": 0.04, "Ti": 0.73, "Sr": 0.0}, "threshold_shift_V": 0.72, "largest_force_left_eV_per_angstrom": 0.086, "dopants": {"Sr": {"effective_coordination_number": 4.81, "oxygen_bond_angstrom": 2.536, "share_of_its_oxygens_on_Si": 0.42, "share_of_its_oxygens_on_Hf": 0.67}, "Ti": {"effective_coordination_number": 4.46, "oxygen_bond_angstrom": 1.877, "share_of_its_oxygens_on_Si": 0.31, "share_of_its_oxygens_on_Hf": 0.62}}, "Si_O_Si_bridges": 39, "oxygens_on_one_Si": 18, "O_O_bonds": 0}, "structure_from_the_learned_potentials": {"cell_angstrom": [10.5, 10.5, 29.0], "elements": "O O Si O O O O Si Si O O Si O O O Si O O Si Si Si O O Si O O O Si O O Si Si O O O O O Si Si O O O Si Si O O Si O O Si O O O O O O O O O Si O Si Si O O O O Si Si O O Si Hf O O O Hf Hf O O O Hf O Hf O Hf Hf O O Hf Hf O O O O Hf O O O O Hf Hf O Hf Hf O O O O O O O O O Hf Hf Hf Hf O O O O O Hf O O Hf O O O O Hf O O O Hf Hf O O O Hf O O O O O O O Ti O O O Ti O Ti Ti Sr Ti O O O O Ti Sr O O", "tags": "1000101110101100011011011111001100111011010100010001010111100101000010001122121211112122222221222112121221121122111212221221111111121222112212211111111111111111111111", "positions_angstrom": [[1.203, 3.144, 12.096], [0.514, 7.755, 8.078], [7.578, 5.099, 6.117], [5.448, 2.96, 7.471], [7.915, 2.853, 15.51], [6.96, 9.418, 5.9], [10.283, 0.942, 12.376], [1.724, 1.619, 18.827], [2.815, 0.438, 9.664], [1.35, 4.02, 5.533], [10.407, 1.914, 14.92], [0.034, 3.964, 6.517], [1.481, 1.196, 10.266], [0.488, 6.078, 12.059], [3.249, 5.728, 5.763], [6.077, 6.374, 8.371], [7.47, 6.648, 5.543], [9.61, 6.514, 9.586], [0.462, 1.947, 11.291], [3.808, 7.034, 6.527], [5.804, 4.536, 10.564], [10.37, 9.782, 14.439], [5.039, 7.69, 5.698], [7.539, 2.29, 14.032], [0.344, 8.359, 10.831], [9.703, 2.703, 10.551], [8.385, 7.739, 11.792], [3.006, 6.912, 13.426], [6.71, 7.757, 7.804], [0.316, 5.029, 7.708], [8.024, 0.167, 9.288], [3.665, 0.376, 12.547], [4.504, 6.445, 7.901], [2.979, 3.756, 7.604], [8.179, 0.735, 13.983], [3.701, 10.407, 10.954], [2.41, 0.153, 18.477], [4.164, 3.02, 8.428], [9.251, 7.897, 10.473], [8.436, 9.136, 9.641], [4.05, 3.232, 5.28], [1.766, 6.25, 9.793], [5.555, 2.891, 5.865], [9.882, 0.725, 13.939], [9.461, 0.794, 8.711], [3.743, 1.508, 8.836], [9.966, 0.881, 7.181], [7.664, 1.044, 10.649], [0.534, 10.145, 6.869], [2.902, 4.169, 6.013], [2.411, 9.718, 8.608], [3.732, 2.02, 12.459], [6.595, 4.036, 5.353], [4.874, 10.369, 13.578], [0.008, 2.388, 6.905], [8.206, 2.913, 12.675], [1.877, 7.602, 14.393], [6.087, 6.026, 9.948], [2.733, 7.511, 11.919], [0.559, 6.25, 8.719], [9.084, 4.483, 5.951], [8.171, 2.581, 11.068], [1.488, 8.949, 7.523], [4.583, 3.854, 9.739], [8.576, 0.774, 6.371], [6.12, 1.372, 5.69], [6.996, 5.216, 7.652], [7.029, 0.372, 6.626], [1.355, 7.126, 11.146], [2.605, 8.134, 6.637], [6.599, 0.377, 8.25], [6.583, 7.89, 6.179], [4.252, 0.167, 19.51], [5.501, 7.346, 17.715], [6.508, 5.479, 23.712], [1.59, 0.231, 21.906], [4.672, 3.956, 19.597], [2.7, 8.978, 22.188], [3.663, 3.64, 14.876], [9.366, 3.73, 21.707], [3.068, 5.44, 20.077], [1.856, 9.564, 14.965], [5.089, 10.193, 17.681], [9.478, 3.638, 19.604], [4.066, 1.981, 23.676], [9.31, 7.316, 19.549], [0.114, 0.228, 23.293], [4.12, 0.232, 21.712], [9.315, 1.981, 23.667], [2.703, 1.981, 22.197], [7.95, 5.478, 22.184], [9.313, 5.484, 23.663], [6.51, 8.974, 23.712], [2.872, 2.035, 19.965], [1.257, 1.979, 23.72], [5.365, 0.225, 23.297], [4.117, 3.728, 21.713], [2.895, 7.016, 18.09], [0.249, 1.567, 19.49], [6.836, 3.726, 21.905], [1.63, 8.606, 18.456], [5.364, 7.226, 23.29], [8.993, 2.863, 17.796], [5.364, 3.727, 23.298], [7.952, 1.978, 22.19], [1.03, 4.868, 16.731], [3.57, 4.131, 17.915], [1.587, 3.729, 21.906], [5.627, 5.641, 19.864], [8.087, 7.451, 17.92], [9.364, 7.228, 21.701], [6.836, 0.227, 21.902], [6.295, 8.973, 15.608], [3.746, 8.875, 15.848], [6.689, 9.002, 18.239], [0.112, 3.729, 23.295], [4.34, 7.139, 19.576], [2.7, 5.481, 22.19], [1.256, 5.481, 23.714], [9.368, 0.233, 21.705], [10.489, 9.168, 19.494], [4.114, 7.226, 21.706], [6.509, 1.975, 23.716], [6.95, 2.195, 17.62], [8.184, 2.013, 20.103], [2.988, 8.866, 20.067], [9.181, 0.259, 19.598], [5.416, 1.953, 19.176], [5.315, 4.602, 12.101], [1.667, 2.352, 17.396], [5.48, 8.99, 19.832], [0.112, 7.228, 23.287], [8.052, 9.004, 20.017], [1.583, 7.229, 21.895], [4.067, 8.977, 23.662], [7.95, 8.978, 22.182], [3.503, 2.645, 16.463], [5.391, 1.781, 16.355], [6.834, 7.228, 21.895], [1.258, 8.976, 23.712], [9.948, 3.538, 16.051], [9.316, 8.979, 23.658], [4.065, 5.481, 23.668], [0.455, 6.826, 18.563], [2.299, 10.349, 13.183], [8.558, 5.432, 19.928], [0.781, 4.278, 19.338], [0.955, 8.97, 16.684], [5.191, 7.538, 15.735], [3.108, 0.756, 15.638], [7.837, 0.262, 18.021], [8.744, 5.228, 16.677], [4.516, 3.407, 13.26], [5.962, 2.452, 13.796], [7.148, 5.738, 17.278], [4.773, 10.425, 15.667], [7.022, 9.151, 12.971], [0.989, 4.672, 13.023], [10.33, 4.701, 14.408], [2.703, 5.302, 13.322], [6.349, 6.055, 15.715], [4.5, 7.163, 14.008], [1.85, 5.304, 18.272], [10.286, 6.951, 15.722], [6.434, 4.094, 17.983], [7.156, 3.638, 10.403]]}, "structure_after_r2SCAN": {"cell_angstrom": [10.5, 10.5, 29.0], "elements": "O O Si O O O O Si Si O O Si O O O Si O O Si Si Si O O Si O O O Si O O Si Si O O O O O Si Si O O O Si Si O O Si O O Si O O O O O O O O O Si O Si Si O O O O Si Si O O Si Hf O O O Hf Hf O O O Hf O Hf O Hf Hf O O Hf Hf O O O O Hf O O O O Hf Hf O Hf Hf O O O O O O O O O Hf Hf Hf Hf O O O O O Hf O O Hf O O O O Hf O O O Hf Hf O O O Hf O O O O O O O Ti O O O Ti O Ti Ti Sr Ti O O O O Ti Sr O O", "tags": "1000101110101100011011011111001100111011010100010001010111100101000010001122121211112122222221222112121221121122111212221221111111121222112212211111111111111111111111", "positions_angstrom": [[1.236, 2.993, 12.04], [0.514, 7.755, 8.078], [7.578, 5.099, 6.117], [5.448, 2.96, 7.471], [7.987, 2.594, 15.408], [6.96, 9.418, 5.9], [10.29, 0.772, 12.211], [1.832, 1.322, 18.64], [2.84, 0.415, 9.63], [1.35, 4.02, 5.533], [10.482, 1.664, 14.76], [0.034, 3.964, 6.517], [1.489, 1.146, 10.178], [0.556, 6.008, 12.032], [3.249, 5.728, 5.763], [6.077, 6.374, 8.371], [7.47, 6.648, 5.543], [9.623, 6.498, 9.578], [0.462, 1.849, 11.201], [3.808, 7.034, 6.527], [5.85, 4.508, 10.541], [10.428, 9.556, 14.275], [5.039, 7.69, 5.698], [7.603, 2.095, 13.911], [0.406, 8.31, 10.833], [9.733, 2.672, 10.49], [8.468, 7.645, 11.793], [3.095, 6.699, 13.31], [6.71, 7.757, 7.804], [0.316, 5.029, 7.708], [8.032, 0.147, 9.278], [3.676, 0.265, 12.466], [4.504, 6.445, 7.901], [2.979, 3.756, 7.604], [8.231, 0.541, 13.815], [3.736, 10.324, 10.878], [2.51, -0.146, 18.298], [4.164, 3.02, 8.428], [9.309, 7.869, 10.478], [8.457, 9.124, 9.682], [4.05, 3.232, 5.28], [1.791, 6.211, 9.751], [5.555, 2.891, 5.865], [9.93, 0.492, 13.772], [9.461, 0.794, 8.711], [3.743, 1.508, 8.836], [9.966, 0.881, 7.181], [7.668, 1.026, 10.627], [0.534, 10.145, 6.869], [2.902, 4.169, 6.013], [2.411, 9.718, 8.608], [3.756, 1.906, 12.393], [6.595, 4.036, 5.353], [4.876, 10.202, 13.469], [0.008, 2.388, 6.905], [8.278, 2.824, 12.624], [1.977, 7.385, 14.286], [6.101, 6.015, 9.948], [2.83, 7.381, 11.843], [0.559, 6.25, 8.719], [9.084, 4.483, 5.951], [8.205, 2.554, 11.012], [1.488, 8.949, 7.523], [4.603, 3.846, 9.739], [8.576, 0.774, 6.371], [6.12, 1.372, 5.69], [6.996, 5.216, 7.652], [7.029, 0.372, 6.626], [1.411, 7.064, 11.116], [2.605, 8.134, 6.637], [6.599, 0.377, 8.25], [6.583, 7.89, 6.179], [4.362, -0.128, 19.315], [5.612, 7.068, 17.526], [6.632, 5.162, 23.505], [1.713, -0.086, 21.699], [4.806, 3.648, 19.412], [2.824, 8.66, 21.981], [3.817, 3.494, 14.808], [9.49, 3.412, 21.5], [3.186, 5.138, 19.88], [1.919, 9.35, 14.832], [5.188, 9.893, 17.516], [9.587, 3.346, 19.409], [4.189, 1.664, 23.469], [9.424, 7.016, 19.341], [0.237, -0.09, 23.086], [4.243, -0.086, 21.505], [9.438, 1.663, 23.46], [2.827, 1.663, 21.99], [8.074, 5.161, 21.977], [9.436, 5.166, 23.456], [6.633, 8.656, 23.506], [2.986, 1.738, 19.768], [1.38, 1.662, 23.513], [5.488, -0.092, 23.09], [4.24, 3.41, 21.506], [3.011, 6.714, 17.879], [0.368, 1.26, 19.319], [6.959, 3.409, 21.698], [1.736, 8.302, 18.257], [5.487, 6.908, 23.083], [9.14, 2.53, 17.619], [5.488, 3.409, 23.091], [8.075, 1.66, 21.983], [1.183, 4.578, 16.534], [3.694, 3.834, 17.749], [1.71, 3.411, 21.7], [5.747, 5.349, 19.656], [8.208, 7.176, 17.713], [9.487, 6.91, 21.494], [6.96, -0.09, 21.696], [6.389, 8.728, 15.407], [3.84, 8.612, 15.703], [6.801, 8.715, 18.06], [0.235, 3.411, 23.089], [4.455, 6.84, 19.371], [2.824, 5.163, 21.983], [1.379, 5.164, 23.507], [9.491, -0.085, 21.498], [10.596, 8.853, 19.298], [4.238, 6.909, 21.499], [6.632, 1.658, 23.509], [7.093, 1.903, 17.424], [8.292, 1.699, 19.897], [3.094, 8.547, 19.864], [9.301, -0.046, 19.387], [5.525, 1.653, 18.992], [5.411, 4.528, 12.092], [1.756, 2.069, 17.218], [5.594, 8.69, 19.654], [0.235, 6.911, 23.081], [8.164, 8.698, 19.817], [1.706, 6.912, 21.689], [4.19, 8.659, 23.456], [8.074, 8.66, 21.975], [3.617, 2.379, 16.304], [5.485, 1.49, 16.192], [6.958, 6.91, 21.688], [1.381, 8.658, 23.506], [10.092, 3.267, 15.91], [9.439, 8.662, 23.451], [4.188, 5.164, 23.461], [0.575, 6.522, 18.377], [2.302, 10.234, 13.08], [8.67, 5.134, 19.733], [0.886, 3.973, 19.144], [1.002, 8.723, 16.522], [5.314, 7.279, 15.556], [3.187, 0.492, 15.517], [7.949, -0.045, 17.815], [8.876, 4.929, 16.584], [4.607, 3.267, 13.17], [6.029, 2.239, 13.658], [7.259, 5.449, 17.113], [4.856, 10.162, 15.52], [6.964, 9.028, 12.76], [1.032, 4.535, 12.92], [10.374, 4.494, 14.296], [2.781, 5.098, 13.194], [6.502, 5.8, 15.536], [4.602, 6.927, 13.857], [1.965, 5.01, 18.087], [10.31, 6.719, 15.527], [6.569, 3.788, 17.812], [7.203, 3.623, 10.349]]}, "run_times": ["melt and quench of 2 cells with the learned potential PET-MAD, 64 runs (166 atoms): 2,059 to 6,243 s each on 4 vCPUs (AMD EPYC, Intel Xeon).", "r²SCAN relaxation, 128 runs (166 atoms): 95 to 902 s each on 16 vCPUs (AMD EPYC, Intel Xeon).", "HSE06 single point, 4 runs (166 atoms): 474 to 616 s each on 16 vCPUs (AMD EPYC)."]}